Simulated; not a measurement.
{"formula": "Mg2SiO4", "space_group": "P-3m1", "property": "point defect", "of": {"defect": "Li on Mg's site", "site": ["Mg", "3f", 0.5, 0, 0.5]}, "method": {"name": "r²SCAN supercell at one k-point, searched from several starting structures in PBEsol, corrected for its size, and set against HSE06's band edges", "program": "VASP 6.6.1, with our DFT code for the band edges and the permittivity, and pydefect 0.10.1 for the correction", "known_error": "Twenty-four acceptors' levels were 0.26 eV from measured ones on average, and mostly too deep, and localised holes were up to 0.8 eV too deep; formation energies were 0.5 eV off for Schottky and Frenkel pairs, nearly all in halides, and a like calculation of neutral oxygen vacancies was 0.8 eV off."}, "notes": ["The remaining notes are on the crystal's structure and ground state.", "A real form can lie above another if it is made at high pressure or temperature. DFT can also misrank two forms, as r²SCAN puts rutile above anatase, and hcp Co above bcc.", "The gap in r²SCAN is typically 20 to 30% too narrow, by our tests."], "caution": "Some of these results are doubtful; see the notes after them.", "structure": {"cell": {"a": 5.939, "c": 4.777}, "sites": [["Mg", "1a", 0, 0, 0], ["Mg", "3f", 0.5, 0, 0.5], ["Si", "2d", "1/3", "2/3", 0.073], ["O", "2d", "1/3", "2/3", 0.735], ["O", "6i", 0.1884, 0.8116, 0.2232]], "relaxed_in": "r²SCAN", "starting_structure": "a calculated one from the Materials Project"}, "values": {"host_band_gap_eV": 6.67, "stable_charges": [0, -1], "further_charges_may_be_stable": true, "transition_levels": [{"charges": "0/-1", "above_valence_band_eV": 1.88, "below_conduction_band_eV": 4.79, "kind": "hole localised at the defect"}], "formation_energy_with_fermi_level_at_valence_band_top_eV": {"0": 1.5, "-1": 3.38}, "formation_energy_with_fermi_level_in_mid_gap_eV": 0.04, "growth_for_these_energies": {"favours_the_defect": "most", "chemical_potentials_from_elements_at_0_K_eV": {"Li": -2.97, "Mg": -4.8}, "in_equilibrium_with": ["the phases into which the crystal would decompose, in its place", "solid Mg₁₄Si₅O₂₄", "solid MgSiO₃ from the Materials Project", "solid Mg₃₂Si₁₆O₆₃(O₂)", "solid Li₂MgSiO₄ from the Materials Project"]}, "unpaired_electrons": {"0": 1, "-1": 0}, "capture_of_a_carrier": {"charge_before": 0, "captures": "electron", "zero_phonon_line_eV": 4.79, "relaxation_energy_eV": 1.38, "mean_phonon_energy_meV": 78, "huang_rhys_factor": 17.7, "classical_barrier_to_nonradiative_capture_eV": 2.1, "emission_peak_if_radiative_eV": 3.41, "emission_width_at_300_K_eV": 0.81}}, "ground_state": {"method": "r²SCAN", "program": "our DFT code", "energy_above_hull_meV_per_atom": 66, "magnetic_order": "none"}, "notes_on_the_results": {"notes": ["Charges from +1 to −1 were calculated, in a supercell of 84 atoms whose images lie 9.6 Å apart. There, at one mean-value k-point, away from Γ, VASP relaxed ten defect structures with PBEsol, and then, with r²SCAN, the best at each charge that the defect held. A relaxation stops, often at its first step in the second functional, once it is predicted to gain under 4 meV more in the first or 8 meV in the second, and that gain is counted. One that runs out of steps may have up to 50 meV left. The size correction (after Kumagai and Oba) uses a static permittivity of 6.7 to 7.9 by axis. Of two sites it is on the one that is lowest at a charge of −1, by 0.76 eV in PBEsol. Its other charges were started only there, and on another site its levels may differ.", "Aligned by the mean electrostatic potential, HSE06's valence-band top lies 0.87 eV below r²SCAN's, and its conduction-band bottom 0.18 eV above r²SCAN's, whose gap is 5.62 eV with the supercell's settings. Unless it is said below, a deep level stays put while those edges move, so its depth changes by that edge's shift.", "At the level (0/−1) the hole is localised on a single O (one with 1 Li, 2 Mg and 1 Si neighbours). Its energy is taken from the orbital that it empties, in the distorted cell with that orbital filled, since r²SCAN would spread it out, and moves with the valence-band top from r²SCAN to HSE06. It isn't known whether the defect can turn positive, since no starting structure put a second hole into the first one's distortion.", "At a charge of −1, it has 6 O at 2.05 to 2.16 Å, where Mg had 6 O at 2.05 to 2.09 Å. At a charge of 0 the defect has the localised hole. 74% of its orbital is on one O, with 11% on another O nearby. The first O's bond to Si, of 1.64 Å, lengthens by 0.07 Å, its 2 bonds to Mg, of 2.05 to 2.12 Å, lengthen by between 0.12 and 0.18 Å, and its bond to Li, of 2.16 Å, lengthens by 0.23 Å.", "These energies put the crystal 38 meV per atom above its competing phases of other formulas, so it is taken as level with them, which narrows the chemical potentials' range or fixes them.", "At a charge of 0 the defect can capture an electron from the conduction-band bottom, which frees 4.79 eV. The atoms then move, by 1.7 amu^½ Å in mass-weighted distance, and give 1.38 eV to phonons, so the emission peaks at 3.41 eV. Of that relaxation, 0.46 eV is the correction for the cell's size, mostly for the ions' polarisation beyond it. The motion and its forces are only those within the cell. By the forces that set off that motion, the phonons' mean energy is 78 meV, and so the Huang–Rhys factor is 18. That makes the band 0.77 eV wide at half its height in the cold, and 0.81 eV at 300 K. The two states' parabolas cross 2.1 eV up, which is the classical barrier to capture without light. Any error in HSE06's gap passes into these energies. Stiff modes rule the phonons' mean energy, so the Huang–Rhys factor is a lower bound. In our tests in GaN, this method's emission peaks were 0.15 to 0.9 eV too low.", "By this method a hole also traps itself in the perfect crystal, by 0.86 eV, so no more than the rest of its depth binds it to the defect.", "O₂ is taken as no richer than at 1000 K and 1 bar, and all else is at 0 K. With the Fermi level less than 3.29 eV below the conduction-band bottom its energy is below zero, so it would form until it had pushed the Fermi level back.", "Only the nearest neighbours are listed, so longer bonds may be left out. HSE06 often makes so wide a gap too narrow, by a few tenths of an eV or, in the widest, by over 2 eV, so levels may lie further from one edge or both than is given, and one just inside the true gap may be missed. The edges' error also passes into the formation energies of charged states, and of those with a shallow or localised carrier.", "The remaining notes are on the crystal's structure and ground state.", "The crystal lies 66 meV per atom above another structure of this formula, a measured one (COD 9014297) in space group Pnma."]}, "run_times": {"this_property": ["Our DFT code, r²SCAN single point (14 atoms, 80 k-points): 6 s on 4 vCPUs (AMD EPYC).", "Our DFT code, HSE06 single point (14 atoms, 48 k-points): 13 s on 16 vCPUs (AMD EPYC).", "Our DFT code, r²SCAN single point with band energies (14 atoms, 150 k-points, bands at 4 k-points): 9 s on 4 vCPUs (AMD EPYC).", "Our DFT code, r²SCAN DFPT Γ-point phonons, permittivity and Born charges with their ground state (14 atoms, 80 k-points, further k-points of its own for the field's response): 19 s on 16 vCPUs (AMD EPYC).", "pydefect, finite-size charge corrections, 16 runs: 2 to 4 s each on 4 vCPUs, summing to 51 s.", "Its runs, timed or not, include those on the perfect crystal, and any on an element, but not those behind its hull of competing phases."]}}